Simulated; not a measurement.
{"material": "ZnO with Be on 50% of the cation sites, stress-free", "series": ["ZnO with 24 X on cation sites, in a cell of 48 formula units, stress-free: the element X changes", "ZnO with n Be on cation sites, in a cell of 48 formula units, stress-free: the number n changes"], "method": "Plane-wave PAW DFT in our DFT code, with static nuclei, in a neutral periodic cell of 48 formula units, Zn24Be24O48. Structures were searched with the learned potential PET-MAD, which also proposed the steps, and relaxed on r²SCAN+rVV10's forces at the k-point (¼, ¼, ¼). Values in r²SCAN, PBEsol and LDA are each relaxed again in that functional, on its own lattice, and HSE06's are single points on the r²SCAN+rVV10 structures. Energies, gaps and charges are taken on four k-points that include Γ, after a search for lower electronic states, which also tries spin in the main method, and in the others if the gap is narrow. A gap is between the last filled and the first empty level there, a defect's included. The smooth cutoff is centred at 570 eV, or 510 eV in HSE06. The cell's size and c/a are free, and it keeps its hexagonal shape. The cations are in one fixed quasi-random arrangement. Coordinations are Hoppe's effective ones, with their weighted bond lengths. The dopants' and vacancies' sites aren't searched again in the reversed state, so it can differ in energy. Uniform reversal is a climbing elastic band on which the columns of atoms along c are held in step. The atoms are otherwise free. A barrier is its top over the starting state. That top wasn't tested for a second unstable direction, so a lower way may lie beside it. The polarisation is half the charge that a reversal moves along c, by Berry phases. Those phases, and the images' and the reversed state's energies, are at (¼, ¼, ¼). The steepest slope is the field along c at which the band's own path would run downhill throughout. Nothing is relaxed in a field, so it only estimates the intrinsic coercive field. Real films switch by nuclei and moving walls, at lower fields. The free path holds no atoms, and its barrier depends on the cell's size. It was searched with PET-MAD, on which its way between the saddles rests. The other methods have only the saddle that is highest in the main one.", "known_errors": ["The checks against measurements give mean differences, for r²SCAN+rVV10 unless another method is named. Our marks were set beforehand. A value's is in brackets, and changes between compositions or stresses have to be within 50% of their size, with 80% going the right way.", "The polarisation, against the remanent one of AlScN, AlBN, AlYN, AlGdN, GaScN and ZnMgO films: 7% off on 15 values (mark 10%); the changes are 37% off; 6 of 6 go the right way. This met our marks.", "The steepest slope of a uniform reversal's energy against its polarisation, in stress-free cells, against alloy films' coercive fields: 4.0 times as large on 9 values (mark 50%). This missed our marks. In clamped AlScN it's 6 times. Films switch by nuclei and moving walls.", "That slope's relative changes, against those of coercive fields: the changes are 39% off; 12 of 14 go the right way. This met our marks.", "Barriers have no measured values. Other dopants weren't checked, nor the effects of vacancies.", "VASP's r²SCAN+rVV10 differs by 1% on 6 barriers (of 228 meV per formula unit on average).", "In undoped crystals, on 24 barriers (of 409 meV per formula unit on average), the differences from the RPA are 3% for r²SCAN+rVV10, 4% for r²SCAN, 8% for PBEsol, 4% for LDA and 2% for HSE06.", "The free path is searched twice, the second time harder, and the lower sound one is kept. ", "Our DFT code warns that the Berry phases' mesh is coarse, but 2×2×4 k-points changed 7 polarisations by 0.2% at most.", "Another quasi-random arrangement of the dopants changed 12 uniform barriers by 4% on average, and 19 meV per formula unit at most."], "doubts": ["Some of these results are doubtful; see the notes after them."], "starting_state": {"r²SCAN+rVV10": {"a_A": 2.959, "c_A": 4.779, "c_over_a": 1.615, "mean_u": 0.3793, "least_and_most_buckling_of_a_column_A": [0.42, 0.72], "volume_per_cation_site_A3": 18.12, "by_element": {"Zn": {"coordination": 4.0, "bond_A": 1.941, "bader_charge_e": 1.29}, "Be": {"coordination": 3.9, "bond_A": 1.68, "bader_charge_e": 1.76}, "O": {"coordination": 3.3, "bond_A": 1.756, "bader_charge_e": -1.52}}}, "gap_eV": {"r²SCAN+rVV10": 3.03, "HSE06": 4.37}}, "uniform_reversal": {"by the layered hexagonal structure": {"motion": "Each buckled layer flattens, and buckles the other way.", "barrier_meV_per_formula_unit": {"r²SCAN+rVV10": 223.7, "r²SCAN": 215.0, "PBEsol": 220.2, "LDA": 240.0, "HSE06": 208.9}, "polarisation_uC_per_cm2": {"r²SCAN+rVV10": 101.2, "r²SCAN": 100.6, "PBEsol": 101.3, "LDA": 104.0}, "steepest_slope_as_a_field_there_and_back_MV_per_cm": {"r²SCAN+rVV10": [32.3, 32.2], "r²SCAN": [31.0, 31.0], "PBEsol": [31.5, 31.4], "LDA": [34.5, 34.4]}, "reversed_state's_energy_meV_per_formula_unit": {"r²SCAN+rVV10": -3.0, "r²SCAN": -3.0, "PBEsol": -2.7, "LDA": -2.8}, "r²SCAN+rVV10": {"anions'_mean_travel_against_the_cations_A": 1.154, "effective_charge_of_an_anion_over_that_travel_e": -1.98, "images": {"charge_switched_uC_per_cm2": [0.0, 2.2, 9.4, 24.3, 43.8, 69.8, 101.1, 130.0, 155.3, 175.7, 190.8, 199.4, 202.5], "energy_meV_per_formula_unit": [0.0, 2.9, 21.9, 73.2, 140.2, 201.0, 223.8, 203.7, 147.3, 78.5, 24.8, 1.3, -3.0], "largest_force_left_eV_per_A": 0.03}}, "top": {"r²SCAN+rVV10": {"a_A": 3.023, "c_A": 4.781, "c_over_a": 1.582, "mean_u": 0.5001, "least_and_most_buckling_of_a_column_A": [-0.02, 0.02], "volume_per_cation_site_A3": 18.92, "by_element": {"Zn": {"coordination": 3.7, "bond_A": 1.941, "bader_charge_e": 1.31}, "Be": {"coordination": 3.2, "bond_A": 1.623, "bader_charge_e": 1.76}, "O": {"coordination": 2.6, "bond_A": 1.689, "bader_charge_e": -1.54}}}, "gap_eV": {"r²SCAN+rVV10": 2.94, "HSE06": 4.31}}}}, "lowest_free_path_found": {"search": "PET-MAD relaxed 10 paths, towards 1 reversed state. The one that was kept, by its r²SCAN+rVV10 top, began as the route by the layered hexagonal structure, taken by single columns. It has 16 high summits in PET-MAD, of which r²SCAN+rVV10 refined 1.", "barrier_meV_per_formula_unit": {"r²SCAN+rVV10": 39.8, "r²SCAN": 33.9, "PBEsol": 37.4, "LDA": 45.1, "HSE06": 24.5}, "r²SCAN+rVV10": {"barrier_eV_per_cell": 1.91, "barrier_over_the_lowest_uniform_one": 0.18, "columns_at_the_top": {"under a fifth of the way": 10, "on their way": 1, "over four fifths of the way": 13}}, "top": {"r²SCAN+rVV10": {"a_A": 2.959, "c_A": 4.903, "c_over_a": 1.657, "mean_u": 0.515, "least_and_most_buckling_of_a_column_A": [-0.76, 0.81], "volume_per_cation_site_A3": 18.58, "by_element": {"Zn": {"coordination": 3.9, "bond_A": 1.943, "bader_charge_e": 1.29}, "Be": {"coordination": 3.8, "bond_A": 1.666, "bader_charge_e": 1.76}, "O": {"coordination": 3.2, "bond_A": 1.745, "bader_charge_e": -1.53}}}, "gap_eV": {"r²SCAN+rVV10": 2.99, "HSE06": 4.34}}}, "changes": {"from": "ZnO, stress-free", "the barrier to uniform reversal by the layered hexagonal structure, in meV per formula unit": {"r²SCAN+rVV10": 116.1, "r²SCAN": 96.2, "PBEsol": 98.5, "LDA": 115.6, "HSE06": 77.7, "methods_agree_on_the_sign": "yes"}, "the barrier on the lowest free path found, in meV per formula unit": {"r²SCAN+rVV10": -27.1, "r²SCAN": -28.0, "PBEsol": -22.4, "LDA": -22.1, "HSE06": -31.2, "methods_agree_on_the_sign": "yes"}, "the polarisation that reverses by the layered hexagonal structure, in μC/cm²": {"r²SCAN+rVV10": 15.8, "r²SCAN": 15.7, "PBEsol": 15.7, "LDA": 15.7, "methods_agree_on_the_sign": "yes"}}, "r²SCAN+rVV10_structure_at_the_top_by_the_layered_hexagonal_structure": {"cell_A": [[9.068, 0.0, 0.0], [0.0, 10.471, 0.0], [0.0, 0.0, 9.562]], "fractional_positions": {"Zn": "0.9909 0.9856 0.9774; 0.1810 0.2656 0.9696; 0.0368 0.9890 0.4637; 0.1832 0.2540 0.4675; 0.0067 0.1448 0.7463; 0.1780 0.4272 0.7215; 0.0025 0.6654 0.2093; 0.0081 0.5106 0.4682; 0.0214 0.6980 0.7128; 0.3305 0.1605 0.2189; 0.4894 0.4264 0.2107; 0.4815 0.2546 0.4556; 0.5162 0.8906 0.2206; 0.4876 0.9265 0.7204; 0.8181 0.2568 0.9661; 0.6562 0.9938 0.4735; 0.8392 0.2434 0.4798; 0.6428 0.1683 0.7267; 0.8329 0.4224 0.7177; 0.6527 0.4993 0.9666; 0.8429 0.9227 0.2298; 0.6505 0.5046 0.4734; 0.8283 0.7447 0.4626; 0.6610 0.6646 0.7244", "Be": "0.0060 0.1745 0.1858; 0.1523 0.4218 0.2110; 0.9985 0.5224 0.9563; 0.1792 0.7538 0.9817; 0.1781 0.9124 0.1670; 0.1907 0.7479 0.4585; 0.1837 0.9171 0.7772; 0.3497 0.9950 0.0049; 0.4937 0.2360 0.9911; 0.3359 0.9750 0.4375; 0.3249 0.1678 0.7252; 0.4779 0.4173 0.7261; 0.3224 0.5010 0.9818; 0.5078 0.7557 0.9539; 0.3353 0.6624 0.1619; 0.3292 0.5181 0.4581; 0.4770 0.7444 0.4901; 0.3394 0.6685 0.7807; 0.6546 0.9934 0.9737; 0.6763 0.1728 0.2303; 0.8379 0.4118 0.2180; 0.8209 0.7538 0.9719; 0.6636 0.6524 0.2156; 0.8392 0.9128 0.7101", "O": "0.0337 0.0062 0.1984; 0.1526 0.2694 0.2053; 0.0120 0.1630 0.4434; 0.1946 0.4309 0.4777; 0.0066 0.9637 0.7443; 0.1790 0.2440 0.7324; 0.0016 0.1683 0.9902; 0.1567 0.4521 0.9542; 0.9941 0.4797 0.2292; 0.1864 0.7560 0.1689; 0.0335 0.6904 0.4475; 0.2029 0.8917 0.4701; 0.0029 0.5205 0.6978; 0.2001 0.7635 0.7711; 0.9867 0.6795 0.9750; 0.1945 0.9137 0.9742; 0.3287 0.9768 0.2022; 0.5255 0.2440 0.2284; 0.3321 0.1248 0.4471; 0.4664 0.4338 0.4440; 0.3110 0.0198 0.7421; 0.4589 0.2646 0.7146; 0.3510 0.1516 0.9975; 0.4696 0.3957 0.9925; 0.2959 0.5114 0.1904; 0.5037 0.7088 0.1934; 0.3322 0.6656 0.4684; 0.4803 0.8940 0.4627; 0.3547 0.5185 0.7486; 0.4786 0.7494 0.7489; 0.3453 0.6631 0.9742; 0.5026 0.9133 0.9780; 0.6658 0.0242 0.2304; 0.8314 0.2524 0.2089; 0.6554 0.1710 0.4983; 0.8288 0.4222 0.4803; 0.6887 0.9855 0.7157; 0.8358 0.2429 0.7377; 0.6382 0.1513 0.9549; 0.8546 0.4394 0.9559; 0.6911 0.5016 0.2094; 0.8044 0.7370 0.2346; 0.6318 0.6821 0.4891; 0.8453 0.9248 0.4541; 0.6336 0.4793 0.7306; 0.8326 0.7666 0.6999; 0.6674 0.6849 0.9507; 0.8015 0.9053 0.9894"}}, "notes_on_the_results": {"doubts": ["On the free path HSE06 has only a point at the r²SCAN+rVV10 top, and is much lower there. Its own top may lie elsewhere on that path and be higher."]}, "run_times": ["one route's r²SCAN+rVV10 relaxations and elastic bands in our DFT code, with starts and steps from PET-MAD (96 atoms): 556 s on 8 vCPUs (Intel Xeon).", "a search for paths with PET-MAD, and its r²SCAN+rVV10 saddles in our DFT code, 2 runs (96 atoms): 2,141 to 5,080 s each on 16 vCPUs (AMD EPYC, Intel Xeon).", "r²SCAN+rVV10 single points in our DFT code, with a search for lower electronic states and Bader charges (96 atoms): 293 s on 8 vCPUs (AMD EPYC).", "the phases, bands and saddle relaxed again in r²SCAN, in our DFT code, with steps from PET-MAD (96 atoms): 760 s on 8 vCPUs (Intel Xeon).", "r²SCAN single points in our DFT code, with a search for lower electronic states (96 atoms): 154 s on 8 vCPUs (Intel Xeon).", "the phases, bands and saddle relaxed again in PBEsol, in our DFT code, with steps from PET-MAD (96 atoms): 295 s on 8 vCPUs (Intel Xeon).", "PBEsol single points in our DFT code, with a search for lower electronic states (96 atoms): 73 s on 8 vCPUs (Intel Xeon).", "the phases, bands and saddle relaxed again in LDA, in our DFT code, with steps from PET-MAD (96 atoms): 310 s on 8 vCPUs (Intel Xeon).", "LDA single points in our DFT code, with a search for lower electronic states (96 atoms): 99 s on 8 vCPUs (Intel Xeon).", "HSE06 single points in our DFT code, with a search for lower electronic states (96 atoms): 1,745 s on 16 vCPUs (Intel Xeon).", "r²SCAN+rVV10 single points in our DFT code, with a search for lower electronic states and Berry phases (96 atoms): 149 s on 8 vCPUs (Intel Xeon).", "r²SCAN single points in our DFT code, with a search for lower electronic states and Berry phases (96 atoms): 295 s on 8 vCPUs (Intel Xeon).", "PBEsol single points in our DFT code, with a search for lower electronic states and Berry phases (96 atoms): 169 s on 8 vCPUs (Intel Xeon).", "LDA single points in our DFT code, with a search for lower electronic states and Berry phases (96 atoms): 73 s on 8 vCPUs (AMD EPYC)."]}